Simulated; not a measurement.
{"material": "amorphous SiO₂/largely crystalline HfO₂ with an oxide layer of 50% Ba and 50% W", "family": "dipole layers between amorphous silica and largely crystalline hafnia", "design": {"dopant": "Ba", "codopant": "W", "share": 50}, "added_cations_1e14_per_cm2": {"Ba": 3.63, "W": 3.63}, "method": "Learned potentials made this structure. NEP89 quenched the two films, and PET-MAD relaxed them, and then, with every mass set to 25 u, melted the middle of the stack at 5000 K, held it at 3200 K for 4.5 ps, cooled it to 1400 K in 9 ps and then to 100 K, and relaxed it. r²SCAN at 500 eV (PAW, Γ point, dipole correction) then relaxed it for up to 12 steps, towards 0.12 eV/Å. Atoms tagged 0 stayed where the potentials put them, and those tagged 2 moved as one body. The undoped stacks' and crystalline oxides' values were calculated beforehand in the DFT code, with the same PAW files. A threshold shift is the vacuum step of a blank, which is the same stack with a layer of HfO₂, less this stack's.", "check_against_measurements": "This method missed its check: for six elements, differences between mean shifts were 0.32 V off, where 0.25 was allowed and predicting no change gives 0.44. That supports a large change's direction, and not its size. The other quantities are unchecked. No measured shift was compared for Ba. No measured shift was compared for W.", "limits": "There is no silicon channel, gate metal or fixed charge, and the layer was put at the interface by hand. The potentials have no explicit long-range electrostatics. PET-MAD's energies favour large dipoles more than r²SCAN's do, so it probably exaggerates differences between layers. The slab's free faces can set its gap. The melt's height is fixed by an assumed volume for each oxide, which the added thickness mostly repeats.", "note": "This is one small glass. Its step scatters from glass to glass by 0.6 to 1.2 V, depending on the layer, so only the mean of many is a prediction. A state's shares are as the DFT code divides it among the atoms, and another division would give other shares.", "zero_of_the_shifts": "The blank only adds HfO₂ to HfO₂, which should shift nothing, yet its vacuum step lies 0.26 ± 0.05 V from that of the stack with no layer, for an unknown cause. So the zero of these shifts is unsure by about that much, and those from the blank were mostly more negative than the measured ones.", "threshold_shift_of_all_cells_V": {"mean": -0.804, "standard_error": 0.086, "cells": 128, "mean_from_the_stack_with_no_layer": -0.54}, "r2SCAN": {"vacuum_step_hafnia_less_silica_eV": -0.454, "slab_gap_eV": 3.565, "highest_filled_state_shares": {"Si": 0.0, "O": 0.95, "Hf": 0.05, "Ba": 0.0, "W": 0.0}, "lowest_empty_state_shares": {"Si": 0.01, "O": 0.39, "Hf": 0.03, "Ba": 0.01, "W": 0.56}, "threshold_shift_V": -1.478, "largest_force_left_eV_per_angstrom": 0.065, "dopants": {"Ba": {"effective_coordination_number": 6.05, "oxygen_bond_angstrom": 2.783, "share_of_its_oxygens_on_Si": 0.2, "share_of_its_oxygens_on_Hf": 0.35}, "W": {"effective_coordination_number": 4.11, "oxygen_bond_angstrom": 1.796, "share_of_its_oxygens_on_Si": 0.12, "share_of_its_oxygens_on_Hf": 0.35}}, "Si_O_Si_bridges": 46, "oxygens_on_one_Si": 4, "O_O_bonds": 0}, "structure_from_the_learned_potentials": {"cell_angstrom": [10.5, 10.5, 30.0], "elements": "Si O O O O Si Si O O O Si O Si O O Si Si O Si Si O O O O O O O Si O O Si O O O O O O O Si O Si Si O O Si O Si O O O O Si O O O O Si O O O Si O O Si O O Si O O Si Si Si O Hf Hf O O O O O O O O Hf O Hf O O O O O Hf O Hf O Hf O O O O O Hf Hf O O Hf Hf O O O O O Hf Hf O O O O Hf Hf O O O O Hf Hf O O O O Hf Hf O O Hf Hf O Hf Hf O O O Hf O O O Ba O W W O O Ba O W W O O O O O Ba O O Ba O O O", "tags": "000001011011011100101010101100101100001101100101011011011110000110100100221222121111112221212121122121112212111222111122122112111222222112212211111111111111111111111111", "positions_angstrom": [[2.89, 8.423, 5.636], [7.888, 6.806, 5.984], [8.286, 2.009, 6.962], [9.665, 8.575, 5.488], [4.387, 8.602, 5.06], [7.058, 3.31, 14.185], [6.776, 9.222, 8.517], [4.233, 3.541, 9.622], [2.278, 4.697, 10.808], [8.072, 8.752, 7.653], [0.778, 0.364, 12.293], [1.77, 6.906, 12.027], [1.938, 3.24, 6.703], [7.222, 0.069, 9.268], [9.01, 8.588, 14.83], [9.468, 5.006, 9.595], [1.843, 8.073, 8.177], [3.144, 2.26, 6.223], [8.762, 1.354, 12.764], [1.388, 6.0, 6.178], [6.158, 2.081, 10.412], [4.971, 0.527, 5.471], [1.562, 9.474, 12.079], [1.742, 9.541, 5.279], [8.438, 4.936, 10.879], [8.966, 5.626, 8.172], [0.142, 6.02, 10.091], [9.066, 4.313, 12.27], [0.643, 9.047, 7.636], [0.4, 2.81, 6.399], [0.3, 1.993, 9.832], [2.182, 4.626, 5.94], [5.642, 3.578, 13.591], [0.072, 4.936, 12.463], [7.006, 9.18, 5.226], [5.868, 2.868, 5.915], [1.496, 6.551, 7.709], [10.315, 5.756, 5.88], [2.295, 8.265, 11.299], [6.146, 8.237, 9.674], [8.16, 8.385, 6.059], [6.697, 0.594, 10.696], [7.901, 0.467, 11.742], [10.125, 0.452, 6.008], [8.85, 5.644, 6.549], [1.878, 2.184, 10.266], [0.329, 9.528, 6.098], [1.918, 8.274, 9.742], [4.987, 1.571, 7.974], [9.314, 2.715, 12.092], [3.89, 8.201, 11.321], [9.874, 1.693, 6.98], [0.03, 0.804, 10.918], [5.526, 10.161, 11.32], [2.157, 7.042, 5.2], [6.151, 7.785, 12.404], [5.495, 8.504, 11.17], [10.098, 3.48, 9.635], [9.995, 0.433, 13.329], [5.635, 9.435, 7.39], [4.702, 1.822, 6.382], [6.578, 3.609, 8.276], [3.113, 8.473, 7.253], [1.055, 5.62, 11.365], [1.86, 1.376, 12.964], [1.97, 3.516, 8.288], [2.636, 3.52, 9.753], [10.328, 1.296, 8.465], [8.047, 4.34, 6.085], [5.493, 2.692, 9.07], [7.188, 3.207, 6.807], [5.518, 9.542, 5.777], [3.514, 2.185, 23.112], [0.013, 0.715, 24.505], [1.754, 7.602, 19.552], [7.009, 2.185, 23.116], [5.258, 4.672, 24.882], [5.264, 7.113, 24.933], [5.285, 8.838, 21.264], [5.265, 9.922, 24.878], [0.126, 1.096, 19.239], [0.049, 6.349, 19.142], [8.785, 8.806, 21.238], [3.537, 10.219, 20.818], [3.423, 1.132, 19.301], [0.029, 5.015, 20.782], [0.01, 4.713, 22.925], [0.008, 7.436, 23.119], [0.019, 9.964, 22.921], [8.763, 0.845, 20.984], [1.766, 9.919, 24.876], [5.282, 7.591, 19.554], [3.511, 4.713, 22.926], [3.498, 5.022, 20.766], [0.011, 2.187, 23.119], [6.996, 4.979, 20.76], [1.706, 8.814, 21.245], [3.512, 7.434, 23.122], [8.759, 4.672, 24.88], [8.777, 6.086, 20.987], [7.016, 7.432, 23.113], [1.786, 2.261, 19.784], [8.725, 7.543, 19.526], [1.758, 6.124, 21.027], [1.766, 1.861, 24.928], [3.514, 0.715, 24.503], [5.135, 2.369, 19.54], [8.758, 7.117, 24.94], [7.013, 8.859, 19.342], [8.892, 2.318, 17.512], [8.839, 3.59, 21.242], [3.518, 9.959, 22.921], [7.012, 5.966, 24.509], [8.76, 3.302, 23.407], [5.212, 3.599, 21.223], [5.23, 6.108, 20.995], [2.731, 3.643, 14.587], [0.153, 3.622, 19.263], [7.011, 0.717, 24.507], [8.761, 8.552, 23.404], [5.337, 0.855, 20.9], [1.759, 4.669, 24.881], [8.766, 9.925, 24.872], [6.996, 6.368, 19.24], [8.873, 2.351, 19.609], [1.761, 8.55, 23.404], [1.889, 7.904, 17.344], [1.756, 0.835, 21.194], [3.405, 3.609, 19.297], [5.259, 1.865, 24.935], [5.261, 3.304, 23.407], [5.265, 8.55, 23.406], [1.755, 7.111, 24.934], [7.012, 9.962, 22.924], [0.007, 5.965, 24.51], [7.037, 10.205, 20.781], [1.757, 3.584, 21.309], [1.762, 3.303, 23.405], [3.509, 5.964, 24.512], [10.488, 8.903, 19.247], [8.76, 1.865, 24.934], [7.013, 4.71, 22.925], [0.018, 10.184, 20.814], [5.37, 2.233, 17.496], [3.496, 8.859, 19.399], [7.036, 3.538, 19.341], [6.029, 9.612, 14.334], [1.501, 1.535, 15.954], [3.514, 7.502, 16.609], [7.119, 1.904, 17.111], [3.715, 8.351, 15.074], [7.708, 1.798, 13.894], [10.152, 10.196, 16.869], [5.062, 7.829, 17.453], [8.473, 7.169, 15.728], [2.603, 1.898, 14.605], [7.131, 3.282, 15.818], [8.684, 7.781, 17.415], [3.39, 5.822, 16.095], [7.292, 0.398, 16.251], [9.606, 5.81, 15.549], [4.667, 5.798, 13.586], [8.117, 4.436, 13.557], [6.785, 6.886, 15.241], [0.962, 4.721, 16.845], [7.162, 1.102, 18.978], [4.128, 1.071, 14.812], [3.449, 6.379, 19.139]]}, "structure_after_r2SCAN": {"cell_angstrom": [10.5, 10.5, 30.0], "elements": "Si O O O O Si Si O O O Si O Si O O Si Si O Si Si O O O O O O O Si O O Si O O O O O O O Si O Si Si O O Si O Si O O O O Si O O O O Si O O O Si O O Si O O Si O O Si Si Si O Hf Hf O O O O O O O O Hf O Hf O O O O O Hf O Hf O Hf O O O O O Hf Hf O O Hf Hf O O O O O Hf Hf O O O O Hf Hf O O O O Hf Hf O O O O Hf Hf O O Hf Hf O Hf Hf O O O Hf O O O Ba O W W O O Ba O W W O O O O O Ba O O Ba O O O", "tags": "000001011011011100101010101100101100001101100101011011011110000110100100221222121111112221212121122121112212111222111122122112111222222112212211111111111111111111111111", "positions_angstrom": [[2.89, 8.423, 5.636], [7.888, 6.806, 5.984], [8.286, 2.009, 6.962], [9.665, 8.575, 5.488], [4.387, 8.602, 5.06], [7.136, 3.454, 14.195], [6.776, 9.222, 8.517], [4.24, 3.554, 9.599], [2.301, 4.759, 10.763], [8.072, 8.752, 7.653], [0.822, 0.461, 12.296], [1.773, 6.985, 12.004], [1.938, 3.24, 6.703], [7.236, 0.068, 9.28], [8.787, 9.111, 14.981], [9.492, 5.031, 9.595], [1.843, 8.073, 8.177], [3.144, 2.26, 6.223], [8.795, 1.439, 12.802], [1.388, 6.0, 6.178], [6.174, 2.104, 10.403], [4.971, 0.527, 5.471], [1.613, 9.568, 12.078], [1.742, 9.541, 5.279], [8.476, 4.978, 10.884], [8.966, 5.626, 8.172], [0.164, 6.058, 10.062], [9.126, 4.384, 12.275], [0.643, 9.047, 7.636], [0.4, 2.81, 6.399], [0.314, 2.019, 9.82], [2.182, 4.626, 5.94], [5.744, 3.726, 13.549], [0.135, 4.99, 12.438], [7.006, 9.18, 5.226], [5.868, 2.868, 5.915], [1.496, 6.551, 7.709], [10.315, 5.756, 5.88], [2.318, 8.341, 11.292], [6.16, 8.265, 9.711], [8.16, 8.385, 6.059], [6.725, 0.627, 10.706], [7.906, 0.565, 11.787], [10.125, 0.452, 6.008], [8.85, 5.644, 6.549], [1.89, 2.218, 10.266], [0.329, 9.528, 6.098], [1.931, 8.323, 9.733], [4.987, 1.571, 7.974], [9.346, 2.783, 12.1], [3.905, 8.27, 11.31], [9.874, 1.693, 6.98], [0.05, 0.848, 10.917], [5.549, 10.215, 11.331], [2.157, 7.042, 5.2], [6.138, 7.893, 12.501], [5.514, 8.557, 11.22], [10.108, 3.501, 9.613], [10.044, 0.523, 13.331], [5.635, 9.435, 7.39], [4.702, 1.822, 6.382], [6.578, 3.609, 8.276], [3.113, 8.473, 7.253], [1.094, 5.686, 11.334], [1.895, 1.5, 12.947], [1.97, 3.516, 8.288], [2.647, 3.551, 9.749], [10.328, 1.296, 8.465], [8.047, 4.34, 6.085], [5.495, 2.696, 9.068], [7.188, 3.207, 6.807], [5.518, 9.542, 5.777], [3.601, 2.846, 23.301], [0.1, 1.375, 24.694], [1.845, 8.218, 19.747], [7.096, 2.845, 23.306], [5.345, 5.332, 25.071], [5.351, 7.774, 25.122], [5.369, 9.486, 21.436], [5.352, 10.582, 25.067], [0.207, 1.703, 19.415], [0.13, 6.945, 19.343], [8.878, 9.452, 21.418], [3.617, 10.841, 20.998], [3.493, 1.746, 19.492], [0.108, 5.629, 20.985], [0.097, 5.373, 23.114], [0.095, 8.096, 23.309], [0.105, 10.624, 23.11], [8.844, 1.486, 21.167], [1.853, 10.579, 25.065], [5.387, 8.212, 19.746], [3.598, 5.374, 23.116], [3.586, 5.648, 20.954], [0.098, 2.848, 23.308], [7.081, 5.592, 20.96], [1.795, 9.462, 21.416], [3.598, 8.094, 23.312], [8.846, 5.333, 25.07], [8.868, 6.725, 21.203], [7.103, 8.092, 23.303], [1.859, 2.876, 19.984], [8.811, 8.145, 19.738], [1.85, 6.767, 21.209], [1.852, 2.521, 25.118], [3.601, 1.375, 24.692], [5.208, 2.992, 19.737], [8.844, 7.777, 25.129], [7.115, 9.47, 19.522], [8.905, 2.822, 17.66], [8.922, 4.226, 21.416], [3.604, 10.619, 23.111], [7.099, 6.626, 24.698], [8.847, 3.963, 23.596], [5.298, 4.243, 21.407], [5.306, 6.748, 21.182], [2.817, 3.857, 14.526], [0.206, 4.232, 19.444], [7.097, 1.377, 24.697], [8.848, 9.212, 23.594], [5.414, 1.493, 21.092], [1.846, 5.329, 25.07], [8.852, 10.586, 25.062], [7.092, 6.967, 19.45], [8.933, 2.964, 19.783], [1.848, 9.21, 23.594], [1.972, 8.292, 17.509], [1.831, 1.476, 21.392], [3.49, 4.226, 19.496], [5.346, 2.526, 25.124], [5.347, 3.965, 23.596], [5.351, 9.211, 23.595], [1.842, 7.771, 25.124], [7.099, 10.622, 23.113], [0.094, 6.625, 24.7], [7.116, 10.836, 20.965], [1.83, 4.234, 21.487], [1.849, 3.963, 23.594], [3.595, 6.624, 24.701], [10.572, 9.502, 19.42], [8.846, 2.525, 25.123], [7.1, 5.37, 23.115], [0.098, 10.811, 20.997], [5.439, 2.805, 17.686], [3.579, 9.47, 19.567], [7.116, 4.139, 19.546], [6.06, 9.863, 14.439], [1.542, 1.715, 15.883], [3.634, 7.828, 16.878], [7.145, 2.35, 17.27], [3.814, 8.539, 15.269], [7.786, 1.922, 13.965], [10.157, 10.729, 17.072], [5.185, 8.323, 17.644], [8.456, 7.644, 15.904], [2.646, 2.115, 14.561], [7.175, 3.557, 15.821], [8.764, 8.226, 17.59], [3.513, 6.116, 16.452], [7.254, 0.791, 16.497], [9.658, 6.377, 15.591], [4.758, 5.954, 13.933], [8.238, 4.548, 13.596], [6.786, 7.202, 15.488], [0.929, 5.448, 17.168], [7.224, 1.682, 19.18], [4.17, 1.296, 14.807], [3.537, 6.982, 19.293]]}, "run_times": ["melt and quench of 2 cells with the learned potential PET-MAD, 64 runs (168 atoms): 2,217 to 6,016 s each on 4 vCPUs (AMD EPYC, Intel Xeon).", "r²SCAN relaxation, 128 runs (168 atoms): 144 to 1,282 s each on 16 vCPUs (AMD EPYC, Intel Xeon).", "HSE06 single point, 4 runs (168 atoms): 447 to 1,241 s each on 16 vCPUs (AMD EPYC, Intel Xeon)."]}